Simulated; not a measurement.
{"formula": "ScOCl", "space_group": "Pmmn", "property": "point defect", "of": {"defect": "interstitial Sc"}, "method": {"name": "DD-RSH-CAM supercell at one k-point, with the atoms held where r²SCAN+rVV10 left them after a search in PBEsol, and corrected for its size", "program": "VASP 6.6.1, with our DFT code for the band gap and the permittivities, and pydefect 0.10.1 for the correction"}, "notes": ["Charges from +3 to −1 were calculated, in a supercell of 48 atoms whose images lie 10.5 Å apart. There, at one mean-value k-point, away from Γ, VASP relaxed 16 defect structures with PBEsol, and then, with r²SCAN+rVV10, the best at each charge that the defect held. A relaxation stops, often at its first step in the second functional, once it is predicted to gain under 4 meV more in the first or 8 meV in the second, and that gain is counted. One that runs out of steps may have up to 50 meV left. The size correction (after Kumagai and Oba) uses a static permittivity of 4.5 to 12.5 by axis.", "Where Sc has a partly filled d or f shell, its levels are less sure, since its structures and spins come from semilocal functionals, and a hybrid too can misplace such a shell.", "Each charge's spin was chosen at a k-point that splits degenerate levels, and in PBEsol unless another came close there, so a higher one may be the true one. Only its likeliest places were calculated, so a lower one may have been missed. Only the nearest neighbours are listed, so longer bonds may be left out.", "In our tests on nine oxides of Zn, Cd or main-group metals, DD-RSH-CAM's gap was always wider than the measured one, by 0.7 eV on average. So this gap may be too wide, and levels may lie nearer one edge or both than is given.", "The remaining notes are on the crystal's structure and ground state.", "The gap in r²SCAN+rVV10 is typically 20 to 30% too narrow, by our tests."], "caution": "Some of these results are doubtful; see the notes after them.", "structure": {"origin_choice": 2, "cell": {"a": 3.46, "b": 3.941, "c": 8.097}, "sites": [["Sc", "2a", 0.25, 0.25, 0.1162], ["O", "2b", 0.25, 0.75, 0.0384], ["Cl", "2b", 0.25, 0.75, 0.6606]], "relaxed_in": "r²SCAN+rVV10", "starting_structure": "a calculated one from the Materials Cloud three-dimensional crystals database, as copied in the data set Massive Atomic Diversity"}, "values": {"host_band_gap_eV": 7.84, "stable_charges": [3, 2, 1, 0], "further_charges_may_be_stable": true, "transition_levels": [{"charges": "+3/+2", "above_valence_band_eV": 4.14, "below_conduction_band_eV": 3.7}, {"charges": "+2/+1", "above_valence_band_eV": 5.89, "below_conduction_band_eV": 1.96}, {"charges": "+1/0", "above_valence_band_eV": 6.81, "below_conduction_band_eV": 1.03}]}, "ground_state": {"method": "r²SCAN+rVV10", "program": "our DFT code", "energy_above_hull_meV_per_atom": 18, "magnetic_order": "none"}, "notes_on_the_results": {"notes": ["VASP then ran DD-RSH-CAM on five of the defect's structures and on the perfect cell, with the atoms held. Those are the states that were stable in r²SCAN or might become so, with any other spin that lay lowest in PBEsol but that neither of the two could hold, and the hybrid hasn't tested any other charge. The valence-band top is the perfect cell's highest level, moved by r²SCAN's step from its k-point to the true top, and the gap of 7.8 eV is DD-RSH-CAM's by our DFT code. DD-RSH-CAM's share of exact exchange falls from 100% at short range to 29% at long range, which is the inverse of the crystal's electronic permittivity, and is half way between at 0.4 Å.", "The study in r²SCAN has these doubts. At a charge of −1, but for the move of the conduction-band bottom to HSE06's, electrons are bound hardly more deeply than in the perfect crystal, if at all, and may lie on the host. So that charge isn't counted. Whether a charge more negative than 0 is stable isn't known, since that turns on an energy that this method can't give. The hybrid ran only on its structures, so a level beside a charge of −1 isn't settled here either.", "As the Fermi level rises through the gap, the defect's charge goes from +3 to +2, then +1, then 0. (+3/+2) lies 4.14 eV above the valence-band top and 3.70 eV below the conduction-band bottom. (+2/+1) lies 5.89 eV above the valence-band top and 1.96 eV below the conduction-band bottom. (+1/0) lies 6.81 eV above the valence-band top and 1.03 eV below the conduction-band bottom. No negative state was found to be stable in the gap (though the crossing (0/−1) lies only 0.11 eV inside the conduction band).", "Counting from the valence-band top, the study from r²SCAN+rVV10's energies, in HSE06's gap of 6.0 eV, has (+3/+2) at 3.10 eV; (+2/+1) at 4.28 eV; (+1/0) at 5.11 eV; (0/−1) at 5.61 eV. That puts (+3/+2) 2.90 eV, (+2/+1) 1.72 eV, (+1/0) 0.89 eV and (0/−1) 0.39 eV below HSE06's conduction-band bottom. Not all of that study's levels are settled.", "At a charge of +3, it has 1 O at 2.10 Å and 5 Cl at 2.47 to 2.54 Å. At a charge of +2, with one unpaired electron and 84% of the atoms' spin on one Sc, it has 1 O at 2.27 Å and 5 Cl at 2.53 to 2.59 Å. At a charge of +1, with two unpaired electrons and 60% of the atoms' spin on one Sc, it has 1 O at 2.28 Å and 5 Cl at 2.55 to 2.62 Å. At a charge of 0, with three unpaired electrons and 41% of the atoms' spin on one Sc, it has 1 O at 2.17 Å and 5 Cl at 2.58 to 2.66 Å.", "At a charge of −1, DD-RSH-CAM leaves a force of 0.9 eV/Å, net of any in the perfect cell, on an atom of a localised state that misses being stable by 0.11 eV, so that state might gain up to some tenths of an eV by relaxing.", "In r²SCAN another spin lay about as low at a charge of 0. The hybrid may not have been run with that spin, so such a charge may be more stable than it seems here.", "The remaining notes are on the crystal's structure and ground state.", "The crystal lies 18 meV per atom above another structure of this formula, one built by analogy with a form of YOCl, in space group R-3m."], "on_the_method": {"known_error": "This sort of defect wasn't checked systematically, but donors' levels deeper than 0.1 eV were 0.4 eV from measured ones on average, and anion vacancies' 0.2 eV."}}, "run_times": {"this_property": ["Our DFT code, r²SCAN DFPT permittivity and Born charges with their ground state (6 atoms, 80 k-points, further k-points of its own for the field's response): 16 s on 4 vCPUs (AMD EPYC).", "Our DFT code, RPA@r²SCAN dielectric matrix at one q-point with its ground state (6 atoms, 4 k-points, 991 empty bands, 150 eV screening cutoff): 10 s on 16 vCPUs (Intel Xeon).", "Our DFT code, DD-RSH-CAM single point (6 atoms, 64 k-points): 25 s on 16 vCPUs (Intel Xeon).", "Our DFT code, DD-RSH-CAM's screened stand-in single point with band energies (6 atoms, 64 k-points, bands at 3 k-points): 52 s on 16 vCPUs (AMD EPYC).", "Our DFT code, r²SCAN single point, 2 runs (6 atoms): 5 s (80 k-points) and 8 s (336 k-points) on 4 vCPUs (AMD EPYC).", "Our DFT code, r²SCAN single point with band energies, 2 runs (6 atoms, 80 k-points): 5 s (bands at 4 k-points) and 9 s (bands at 127 k-points) on 4 vCPUs (AMD EPYC).", "Our DFT code, HSE06 single point with band energies (6 atoms, 64 k-points, bands at 3 k-points): 24 s on 16 vCPUs (Intel Xeon).", "Our DFT code, r²SCAN single point with band energies (6 atoms, 216 k-points, bands at 4 k-points): 6 s on 4 vCPUs (Intel Xeon).", "Our DFT code, r²SCAN DFPT Γ-point phonons, permittivity and Born charges with their ground state (6 atoms, 80 k-points, further k-points of its own for the field's response): 29 s on 4 vCPUs (Intel Xeon).", "pydefect, finite-size charge corrections, 23 runs: 2 to 3 s each on 4 vCPUs, summing to 48 s.", "Its runs, timed or not, include those on the perfect crystal, and the semilocal search for the defect's structures."]}}